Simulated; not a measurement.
{"formula": "LaNiRhGe2", "space_group": "P4/nmm", "property": "band gap", "method": {"name": "HSE06, without phonons or spin–orbit coupling", "program": "dft", "known_error": "In our tests HSE06 closed several narrow gaps, of up to 0.3 eV, and an optical one of 0.75 eV. A zero can also be false where the real crystal has a lower symmetry."}, "values": {"band_gap_eV": 0.0}, "structure": {"origin_choice": 2, "cell": {"a": 4.211, "c": 9.961}, "sites": [["La", "2c", 0.25, 0.25, 0.2605], ["Ni", "2c", 0.25, 0.25, 0.6209], ["Rh", "2a", 0.75, 0.25, 0], ["Ge", "2b", 0.75, 0.25, 0.5], ["Ge", "2c", 0.25, 0.25, 0.866]], "relaxed_in": "r²SCAN", "starting_structure": "a guess, made by putting other elements into another crystal's structure, and relaxing or resizing it with learned potentials"}, "ground_state": {"method": "r²SCAN", "program": "dft", "energy_above_hull_meV_per_atom": 0, "band_gap_eV": 0.0, "magnetic_order": "none"}, "run_times": {"this_property": ["HSE06 single point with band energies (10 atoms, 147 k-points, bands at 8 k-points): 37 s on 16 vCPUs (AMD EPYC)."]}}